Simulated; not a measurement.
{"formula": "ZnSc2S4", "space_group": "Pnma", "property": "band gap under pressure", "method": {"name": "r²SCAN, from cells of slightly less and more volume with the shape and atoms relaxed, at 0 K", "program": "dft", "known_error": "In our tests of r²SCAN on nine mostly stiff crystals without moments, the gap's dE/d ln V was on average 1.0 eV from the measured one and its dE/dP 7 meV per GPa, though a soft crystal's error per GPa can be many times that."}, "notes": ["The remaining notes are on the crystal's structure and ground state.", "The gap in r²SCAN is typically 20 to 30% too narrow, by our tests."], "caution": "The crystal's structure or ground state is in some doubt; see the notes after the results.", "structure": {"cell": {"a": 12.806, "b": 7.418, "c": 6.104}, "sites": [["Zn", "4c", 0.0909, 0.25, 0.4133], ["Sc", "4a", 0, 0, 0], ["Sc", "4c", 0.2619, 0.25, 0.0029], ["S", "4c", 0.0895, 0.25, 0.7842], ["S", "4c", 0.4246, 0.25, 0.2501], ["S", "8d", 0.1686, 0.0037, 0.2393]], "relaxed_in": "r²SCAN", "starting_structure": "a guess, made by putting other elements into another crystal's structure, and relaxing or resizing it with learned potentials"}, "values": {"gap_slope_with_pressure_meV_per_GPa": -18.4, "gap_slope_with_log_volume_eV": 1.43, "least_direct_gap_slope_with_log_volume_eV": 1.43, "hydrostatic_bulk_modulus_GPa": 77.8}, "ground_state": {"method": "r²SCAN", "program": "dft", "energy_above_hull_meV_per_atom": 29, "band_gap_eV": 1.98, "magnetic_order": "none"}, "notes_on_the_results": {"notes": ["With 2% less and more volume (steps of 0.02 in ln V), and the shape and atoms relaxed, the pressure changes by +1.62 and −1.49 GPa, which is a bulk modulus of 77.8 GPa. Each 1% of volume changes a by 0.36%, b by 0.37% and c by 0.26%.", "The r²SCAN gap changes by −32 meV when squeezed and by +26 meV when stretched, so dE/d ln V is 1.43 eV and dE/dP is −18.4 meV per GPa.", "The gap stays direct, so the least direct gap has nearly the same slope.", "The remaining notes are on the crystal's structure and ground state.", "Another structure of this formula, one from the Materials Project in space group Fd-3m, lies 26 meV per atom below the crystal."]}, "run_times": {"this_property": ["r²SCAN relaxation in a fixed cell, 6 runs (28 atoms, 90 k-points): from 25 s (2 steps) to 77 s (4 steps) on 16 vCPUs (Intel Xeon), summing to 4.5 min.", "r²SCAN single point with band energies, 3 runs (28 atoms, 18 k-points, bands at 33 k-points): 15 to 25 s each on 16 vCPUs (Intel Xeon), summing to 59 s.", "Together these used 88 vCPU-minutes."]}}